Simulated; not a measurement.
{"formula": "PdTcBr6", "space_group": "C2/m", "property": "band gap", "method": {"name": "HSE06, without phonons or spin–orbit coupling", "program": "dft", "known_error": "In our one test on a magnet of a 4d or 5d metal HSE06's gap was about 2 eV wider than the measured one, and in 44 magnetic insulators of 3d metals it missed by 0.7 eV on average."}, "notes": ["Whether the gap is direct is judged in the zone of the magnetic cell, which is twice as large as the crystal's primitive cell and folds its bands.", "The remaining notes are on the crystal's structure and ground state.", "r²SCAN+rVV10 can choose the wrong magnetic order, or give one to a crystal that really has none."], "caution": "The crystal's structure or ground state is in some doubt; see the notes after the results.", "values": {"band_gap_eV": 1.72, "gap_type": "indirect", "least_direct_gap_eV": 1.77}, "structure": {"cell": {"a": 6.623, "b": 10.904, "c": 6.686, "beta": 105.29}, "sites": [["Pd", "2a", 0, 0, 0], ["Tc", "2c", 0, 0, 0.5], ["Br", "4i", 0.3617, 0, 0.7256], ["Br", "8j", 0.1058, 0.1589, 0.2677]], "relaxed_in": "r²SCAN+rVV10", "starting_structure": "a calculated one from the Alexandria database"}, "ground_state": {"method": "r²SCAN+rVV10", "program": "dft", "energy_above_hull_meV_per_atom": 45, "band_gap_eV": 0.74, "magnetic_order": "antiferromagnetic"}, "notes_on_the_results": {"notes": ["The remaining notes are on the crystal's structure and ground state.", "Started from a learned potential's guess instead, DFT relaxes the crystal into another form, with space group C2/m and 27.50 Å³ per atom, which is 12 meV per atom lower, and which the energy above the hull doesn't count."]}, "run_times": {"this_property": ["HSE06 single point with band energies (16 atoms, 18 k-points, bands at 8 k-points, spin-polarised): 68 s on 16 vCPUs (Intel Xeon)."]}}